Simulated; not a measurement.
{"series": "Fluorite oxides with 2 Se on anion sites, in a cell of 32 formula units, stress-free", "what_changes": "the host", "about": "These values are gathered from the members' own records, and the series may have further members that aren't given here. A pair of members is compared in the methods that have both. The methods disagree on it if two put it in opposite orders, each by more than any stated margin, and it's otherwise too close to tell if one is within that margin. Signs are counted likewise. A percentage is null where the mean size is within the margin. Agreement between methods doesn't show that they're right.", "quantities": [{"quantity": "the monoclinic (P2₁/c) phase's energy over the polar phase's, in meV per formula unit", "methods_and_checks": ["DFT, from structures that the learned potential PET-MAD proposed. Each semilocal functional has its own relaxations, and any other method is a single point on those of r²SCAN+rVV10. The nearest checks against measurements follow, for r²SCAN+rVV10. The tetragonal phase's energy over the monoclinic's at 0 K, against the heats of that change in hot HfO2 and ZrO2: 28% too high on 2 values (mark 30%); the change is 98% off. This missed our marks. Whether the dopants with which one lab found a high remanent polarisation (Y, La, Sr, Ba, Nd, Sm and Er) favour polar over monoclinic HfO2, at 6.25%, more than those with a low one (Al, Ga, In, Mg, Co and Ni): 42 of 42 pairs go the right way. This met our marks. The order within either group wasn't tested. Which way HfO2's phases move with more Y, Sr, Ba, Mg or Ce, against experiment: 5 of 6 go the right way. This met our marks. The wrong one is Mg's."], "members": [{"member": "Hf0.5Zr0.5O2", "r²SCAN+rVV10": -53.0, "r²SCAN": -65.8, "PBEsol": -67.1, "LDA": -58.3, "HSE06": -75.6}, {"member": "HfO2", "r²SCAN+rVV10": -56.1, "r²SCAN": -70.1, "PBEsol": -67.6, "LDA": -59.3, "HSE06": -76.7}, {"member": "ZrO2", "r²SCAN+rVV10": -46.7, "r²SCAN": -59.3, "PBEsol": -59.8, "LDA": -50.2, "HSE06": -69.6}], "agreement": {"margin": 2.0, "all methods": {"on_each_member's_sign": {"agree": 3, "disagree": 0}, "on_each_pair's_order": {"agree": 2, "disagree": 0, "too_close_to_tell": 1}}, "r²SCAN against r²SCAN+rVV10": {"on_each_member's_sign": {"agree": 3, "disagree": 0}, "on_each_pair's_order": {"agree": 3, "disagree": 0}, "mean_difference": -13.1, "mean_absolute_difference_as_percent_of_the_mean_size": 25.3, "mean_absolute_difference_in_changes_between_members_as_percent_of_their_mean_size": 14.9}, "PBEsol against r²SCAN+rVV10": {"on_each_member's_sign": {"agree": 3, "disagree": 0}, "on_each_pair's_order": {"agree": 2, "disagree": 0, "too_close_to_tell": 1}, "mean_difference": -12.9, "mean_absolute_difference_as_percent_of_the_mean_size": 24.8, "mean_absolute_difference_in_changes_between_members_as_percent_of_their_mean_size": 27.7}, "LDA against r²SCAN+rVV10": {"on_each_member's_sign": {"agree": 3, "disagree": 0}, "on_each_pair's_order": {"agree": 2, "disagree": 0, "too_close_to_tell": 1}, "mean_difference": -4.0, "mean_absolute_difference_as_percent_of_the_mean_size": 7.7, "mean_absolute_difference_in_changes_between_members_as_percent_of_their_mean_size": 22.3}, "HSE06 against r²SCAN+rVV10": {"on_each_member's_sign": {"agree": 3, "disagree": 0}, "on_each_pair's_order": {"agree": 2, "disagree": 0, "too_close_to_tell": 1}, "mean_difference": -22.0, "mean_absolute_difference_as_percent_of_the_mean_size": 42.4, "mean_absolute_difference_in_changes_between_members_as_percent_of_their_mean_size": 24.5}}}, {"quantity": "the tetragonal (P4₂/nmc) phase's energy over the polar phase's, in meV per formula unit", "methods_and_checks": ["DFT, from structures that the learned potential PET-MAD proposed. Each semilocal functional has its own relaxations, and any other method is a single point on those of r²SCAN+rVV10. The nearest checks against measurements follow, for r²SCAN+rVV10. The tetragonal phase's energy over the monoclinic's at 0 K, against the heats of that change in hot HfO2 and ZrO2: 28% too high on 2 values (mark 30%); the change is 98% off. This missed our marks. Whether the dopants with which one lab found a high remanent polarisation (Y, La, Sr, Ba, Nd, Sm and Er) favour polar over monoclinic HfO2, at 6.25%, more than those with a low one (Al, Ga, In, Mg, Co and Ni): 42 of 42 pairs go the right way. This met our marks. The order within either group wasn't tested. Which way HfO2's phases move with more Y, Sr, Ba, Mg or Ce, against experiment: 5 of 6 go the right way. This met our marks. The wrong one is Mg's."], "members": [{"member": "Hf0.5Zr0.5O2", "note": "Its own record lists a doubt. The cell that is listed as tetragonal is so only on average. It has distorted with the cell's own period, and only 41% of the Hf and Zr that could have eight bonds keep them. An undistorted tetragonal phase would lie higher.", "r²SCAN+rVV10": 29.9, "r²SCAN": 22.6, "PBEsol": 26.7, "LDA": 28.0, "HSE06": 20.3}, {"member": "HfO2", "note": "Its own record lists a doubt. The cell that is listed as tetragonal is so only on average. It has distorted with the cell's own period, and only 38% of the Hf and Zr that could have eight bonds keep them. An undistorted tetragonal phase would lie higher.", "r²SCAN+rVV10": 45.3, "r²SCAN": 33.2, "PBEsol": 37.7, "LDA": 44.2, "HSE06": 32.6}, {"member": "ZrO2", "note": "Its own record lists a doubt. The cell that is listed as tetragonal is so only on average. It has distorted with the cell's own period, and only 50% of the Hf and Zr that could have eight bonds keep them. An undistorted tetragonal phase would lie higher.", "r²SCAN+rVV10": 25.5, "r²SCAN": 18.4, "PBEsol": 21.8, "LDA": 21.8, "HSE06": 15.7}], "agreement": {"margin": 2.0, "all methods": {"on_each_member's_sign": {"agree": 3, "disagree": 0}, "on_each_pair's_order": {"agree": 3, "disagree": 0}}, "r²SCAN against r²SCAN+rVV10": {"on_each_member's_sign": {"agree": 3, "disagree": 0}, "on_each_pair's_order": {"agree": 3, "disagree": 0}, "mean_difference": -8.83, "mean_absolute_difference_as_percent_of_the_mean_size": 26.3, "mean_absolute_difference_in_changes_between_members_as_percent_of_their_mean_size": 25.3}, "PBEsol against r²SCAN+rVV10": {"on_each_member's_sign": {"agree": 3, "disagree": 0}, "on_each_pair's_order": {"agree": 3, "disagree": 0}, "mean_difference": -4.83, "mean_absolute_difference_as_percent_of_the_mean_size": 14.4, "mean_absolute_difference_in_changes_between_members_as_percent_of_their_mean_size": 22.2}, "LDA against r²SCAN+rVV10": {"on_each_member's_sign": {"agree": 3, "disagree": 0}, "on_each_pair's_order": {"agree": 3, "disagree": 0}, "mean_difference": -2.23, "mean_absolute_difference_as_percent_of_the_mean_size": 6.7, "mean_absolute_difference_in_changes_between_members_as_percent_of_their_mean_size": 13.1}, "HSE06 against r²SCAN+rVV10": {"on_each_member's_sign": {"agree": 3, "disagree": 0}, "on_each_pair's_order": {"agree": 3, "disagree": 0}, "mean_difference": -10.7, "mean_absolute_difference_as_percent_of_the_mean_size": 31.9, "mean_absolute_difference_in_changes_between_members_as_percent_of_their_mean_size": 15.7}}}, {"quantity": "the polar phase's gap, in eV", "methods_and_checks": ["DFT, from structures that the learned potential PET-MAD proposed. Each semilocal functional has its own relaxations, and any other method is a single point on those of r²SCAN+rVV10. The gap counts a defect's level. The nearest checks against measurements follow. The HSE06 gap, against a film of Hf0.5Zr0.5O2: 6% too high on 1 value (mark 10%). This met our marks."], "members": [{"member": "Hf0.5Zr0.5O2", "r²SCAN+rVV10": 2.55, "r²SCAN": 2.55, "PBEsol": 2.11, "LDA": 2.04, "HSE06": 3.32}, {"member": "HfO2", "r²SCAN+rVV10": 2.79, "r²SCAN": 2.81, "PBEsol": 2.32, "LDA": 2.22, "HSE06": 3.57}, {"member": "ZrO2", "r²SCAN+rVV10": 2.35, "r²SCAN": 2.38, "PBEsol": 1.93, "LDA": 1.87, "HSE06": 3.1}], "agreement": {"margin": 0.03, "all methods": {"on_each_member's_sign": {"agree": 3, "disagree": 0}, "on_each_pair's_order": {"agree": 3, "disagree": 0}}, "r²SCAN against r²SCAN+rVV10": {"on_each_member's_sign": {"agree": 3, "disagree": 0}, "on_each_pair's_order": {"agree": 3, "disagree": 0}, "mean_difference": 0.0167, "mean_absolute_difference_as_percent_of_the_mean_size": 0.7, "mean_absolute_difference_in_changes_between_members_as_percent_of_their_mean_size": 6.8}, "PBEsol against r²SCAN+rVV10": {"on_each_member's_sign": {"agree": 3, "disagree": 0}, "on_each_pair's_order": {"agree": 3, "disagree": 0}, "mean_difference": -0.443, "mean_absolute_difference_as_percent_of_the_mean_size": 17.3, "mean_absolute_difference_in_changes_between_members_as_percent_of_their_mean_size": 11.4}, "LDA against r²SCAN+rVV10": {"on_each_member's_sign": {"agree": 3, "disagree": 0}, "on_each_pair's_order": {"agree": 3, "disagree": 0}, "mean_difference": -0.52, "mean_absolute_difference_as_percent_of_the_mean_size": 20.3, "mean_absolute_difference_in_changes_between_members_as_percent_of_their_mean_size": 20.5}, "HSE06 against r²SCAN+rVV10": {"on_each_member's_sign": {"agree": 3, "disagree": 0}, "on_each_pair's_order": {"agree": 3, "disagree": 0}, "mean_difference": 0.767, "mean_absolute_difference_as_percent_of_the_mean_size": 29.9, "mean_absolute_difference_in_changes_between_members_as_percent_of_their_mean_size": 6.8}}}, {"quantity": "the barrier to uniform reversal by the tetragonal structure, in meV per formula unit", "methods_and_checks": ["DFT, from structures that the learned potential PET-MAD proposed. Each semilocal functional has its own relaxations, and any other method is a single point on those of r²SCAN+rVV10. A barrier is its top over the starting state, so it leaves out the larger climb from any lower structure on the way. Barriers have no measured values. The nearest checks against measurements follow, for r²SCAN+rVV10. The steepest slope of a uniform reversal's energy against its polarisation, on the route where it's least, against the coercive fields along c of (111) HfO2 films with Ce, Y or Zr: 7.7 times as large on 5 values (mark 50%). This missed our marks. Films switch by nuclei and moving walls."], "members": [{"member": "Hf0.5Zr0.5O2", "r²SCAN+rVV10": 97.5, "r²SCAN": 85.6, "PBEsol": 91.1, "LDA": 101.7, "HSE06": 78.8}, {"member": "HfO2", "note": "Its own record lists a doubt. In r²SCAN the band by the tetragonal structure settled on another way than in r²SCAN+rVV10, so its top (95.4 meV per formula unit) isn't counted as this route's barrier.", "r²SCAN+rVV10": 109.9, "PBEsol": 100.9, "LDA": 110.0, "HSE06": 91.0}, {"member": "ZrO2", "note": "No value, for a reason that its own record gives."}], "agreement": {"margin": 2.0, "all methods": {"on_each_member's_sign": {"agree": 2, "disagree": 0}, "on_each_pair's_order": {"agree": 1, "disagree": 0}}, "PBEsol against r²SCAN+rVV10": {"on_each_member's_sign": {"agree": 2, "disagree": 0}, "on_each_pair's_order": {"agree": 1, "disagree": 0}, "mean_difference": -7.7, "mean_absolute_difference_as_percent_of_the_mean_size": 7.4, "mean_absolute_difference_in_changes_between_members_as_percent_of_their_mean_size": 21.0}, "LDA against r²SCAN+rVV10": {"on_each_member's_sign": {"agree": 2, "disagree": 0}, "on_each_pair's_order": {"agree": 1, "disagree": 0}, "mean_difference": 2.15, "mean_absolute_difference_as_percent_of_the_mean_size": 2.1, "mean_absolute_difference_in_changes_between_members_as_percent_of_their_mean_size": 33.1}, "HSE06 against r²SCAN+rVV10": {"on_each_member's_sign": {"agree": 2, "disagree": 0}, "on_each_pair's_order": {"agree": 1, "disagree": 0}, "mean_difference": -18.8, "mean_absolute_difference_as_percent_of_the_mean_size": 18.1, "mean_absolute_difference_in_changes_between_members_as_percent_of_their_mean_size": 1.6}}}, {"quantity": "the barrier to uniform reversal across the cation planes, in meV per formula unit", "methods_and_checks": ["DFT, from structures that the learned potential PET-MAD proposed. Each semilocal functional has its own relaxations, and any other method is a single point on those of r²SCAN+rVV10. A barrier is its top over the starting state, so it leaves out the larger climb from any lower structure on the way. Barriers have no measured values. The nearest checks against measurements follow, for r²SCAN+rVV10. The steepest slope of a uniform reversal's energy against its polarisation, on the route where it's least, against the coercive fields along c of (111) HfO2 films with Ce, Y or Zr: 7.7 times as large on 5 values (mark 50%). This missed our marks. Films switch by nuclei and moving walls."], "members": [{"member": "Hf0.5Zr0.5O2", "r²SCAN+rVV10": 92.1, "r²SCAN": 99.5, "PBEsol": 94.1, "LDA": 92.9, "HSE06": 112.5}, {"member": "HfO2", "r²SCAN+rVV10": 105.6, "r²SCAN": 113.4, "PBEsol": 107.5, "LDA": 107.0, "HSE06": 125.6}, {"member": "ZrO2", "r²SCAN+rVV10": 77.9, "r²SCAN": 85.1, "PBEsol": 81.9, "LDA": 81.8, "HSE06": 98.6}], "agreement": {"margin": 2.0, "all methods": {"on_each_member's_sign": {"agree": 3, "disagree": 0}, "on_each_pair's_order": {"agree": 3, "disagree": 0}}, "r²SCAN against r²SCAN+rVV10": {"on_each_member's_sign": {"agree": 3, "disagree": 0}, "on_each_pair's_order": {"agree": 3, "disagree": 0}, "mean_difference": 7.47, "mean_absolute_difference_as_percent_of_the_mean_size": 8.1, "mean_absolute_difference_in_changes_between_members_as_percent_of_their_mean_size": 2.2}, "PBEsol against r²SCAN+rVV10": {"on_each_member's_sign": {"agree": 3, "disagree": 0}, "on_each_pair's_order": {"agree": 3, "disagree": 0}, "mean_difference": 2.63, "mean_absolute_difference_as_percent_of_the_mean_size": 2.9, "mean_absolute_difference_in_changes_between_members_as_percent_of_their_mean_size": 7.6}, "LDA against r²SCAN+rVV10": {"on_each_member's_sign": {"agree": 3, "disagree": 0}, "on_each_pair's_order": {"agree": 3, "disagree": 0}, "mean_difference": 2.03, "mean_absolute_difference_as_percent_of_the_mean_size": 2.2, "mean_absolute_difference_in_changes_between_members_as_percent_of_their_mean_size": 11.2}, "HSE06 against r²SCAN+rVV10": {"on_each_member's_sign": {"agree": 3, "disagree": 0}, "on_each_pair's_order": {"agree": 3, "disagree": 0}, "mean_difference": 20.4, "mean_absolute_difference_as_percent_of_the_mean_size": 22.2, "mean_absolute_difference_in_changes_between_members_as_percent_of_their_mean_size": 2.5}}}, {"quantity": "the barrier on the lowest free path found, in meV per formula unit", "methods_and_checks": ["DFT, from structures that the learned potential PET-MAD proposed. Each semilocal functional has its own relaxations, and any other method is a single point on those of r²SCAN+rVV10. A barrier is its top over the starting state, so it leaves out the larger climb from any lower structure on the way. On a free path the rows of atoms needn't reverse in step, so its barrier depends on the cell's size. The main method is r²SCAN+rVV10. The other methods have only the saddle that is highest in the main one. Barriers have no measured values. The nearest checks against measurements follow, for r²SCAN+rVV10. The steepest slope of a uniform reversal's energy against its polarisation, on the route where it's least, against the coercive fields along c of (111) HfO2 films with Ce, Y or Zr: 7.7 times as large on 5 values (mark 50%). This missed our marks. Films switch by nuclei and moving walls."], "members": [{"member": "Hf0.5Zr0.5O2", "note": "Its own record lists a doubt. In PET-MAD the free path passes through a structure 31 meV per formula unit below both polar states. The barrier that is given counts from the start, and the climb out of that structure is larger.", "r²SCAN+rVV10": 26.0, "r²SCAN": 24.5, "PBEsol": 22.4, "LDA": 25.5, "HSE06": 26.7}, {"member": "HfO2", "note": "Its own record lists a doubt. In PET-MAD the free path passes through a structure 43 meV per formula unit below both polar states. The barrier that is given counts from the start, and the climb out of that structure is larger.", "r²SCAN+rVV10": 30.3, "r²SCAN": 28.9, "PBEsol": 26.4, "LDA": 29.3, "HSE06": 30.6}, {"member": "ZrO2", "r²SCAN+rVV10": 24.4, "r²SCAN": 23.4, "PBEsol": 20.7, "LDA": 24.1, "HSE06": 24.9}], "agreement": {"margin": 2.0, "all methods": {"on_each_member's_sign": {"agree": 3, "disagree": 0}, "on_each_pair's_order": {"agree": 2, "disagree": 0, "too_close_to_tell": 1}}, "r²SCAN against r²SCAN+rVV10": {"on_each_member's_sign": {"agree": 3, "disagree": 0}, "on_each_pair's_order": {"agree": 2, "disagree": 0, "too_close_to_tell": 1}, "mean_difference": -1.3, "mean_absolute_difference_as_percent_of_the_mean_size": 4.8, "mean_absolute_difference_in_changes_between_members_as_percent_of_their_mean_size": 8.5}, "PBEsol against r²SCAN+rVV10": {"on_each_member's_sign": {"agree": 3, "disagree": 0}, "on_each_pair's_order": {"agree": 2, "disagree": 0, "too_close_to_tell": 1}, "mean_difference": -3.73, "mean_absolute_difference_as_percent_of_the_mean_size": 13.9, "mean_absolute_difference_in_changes_between_members_as_percent_of_their_mean_size": 5.1}, "LDA against r²SCAN+rVV10": {"on_each_member's_sign": {"agree": 3, "disagree": 0}, "on_each_pair's_order": {"agree": 2, "disagree": 0, "too_close_to_tell": 1}, "mean_difference": -0.6, "mean_absolute_difference_as_percent_of_the_mean_size": 2.2, "mean_absolute_difference_in_changes_between_members_as_percent_of_their_mean_size": 11.9}, "HSE06 against r²SCAN+rVV10": {"on_each_member's_sign": {"agree": 3, "disagree": 0}, "on_each_pair's_order": {"agree": 2, "disagree": 0, "too_close_to_tell": 1}, "mean_difference": 0.5, "mean_absolute_difference_as_percent_of_the_mean_size": 1.9, "mean_absolute_difference_in_changes_between_members_as_percent_of_their_mean_size": 6.8}}}, {"quantity": "the polarisation that reverses by the tetragonal structure, in μC/cm²", "methods_and_checks": ["DFT, from structures that the learned potential PET-MAD proposed. Each semilocal functional has its own relaxations, and any other method is a single point on those of r²SCAN+rVV10. The nearest checks against measurements follow, for r²SCAN+rVV10. The polarisation by the tetragonal route, against spontaneous ones inferred from Y-doped HfO2 films: 12% off on 3 values (mark 20%). This met our marks. That polarisation, against √3 times the remanent one of (111) HfO2 films with Ce, Y or Zr: 2.1 times as large on 5 values (mark 20%); the changes are 46% off; 2 of 2 go the right way. This missed our marks. A remanent value counts only the part of a film that is polar and switches."], "members": [{"member": "Hf0.5Zr0.5O2", "r²SCAN+rVV10": 62.0, "r²SCAN": 59.7, "PBEsol": 61.9, "LDA": 64.3}, {"member": "HfO2", "r²SCAN+rVV10": 61.5, "r²SCAN": 59.3, "PBEsol": 61.3, "LDA": 63.9}, {"member": "ZrO2", "r²SCAN+rVV10": 62.9, "r²SCAN": 60.3, "PBEsol": 62.7, "LDA": 64.9}], "agreement": {"margin": 0.3, "all methods": {"on_each_member's_sign": {"agree": 3, "disagree": 0}, "on_each_pair's_order": {"agree": 3, "disagree": 0}}, "r²SCAN against r²SCAN+rVV10": {"on_each_member's_sign": {"agree": 3, "disagree": 0}, "on_each_pair's_order": {"agree": 3, "disagree": 0}, "mean_difference": -2.37, "mean_absolute_difference_as_percent_of_the_mean_size": 3.8, "mean_absolute_difference_in_changes_between_members_as_percent_of_their_mean_size": 28.6}, "PBEsol against r²SCAN+rVV10": {"on_each_member's_sign": {"agree": 3, "disagree": 0}, "on_each_pair's_order": {"agree": 3, "disagree": 0}, "mean_difference": -0.167, "mean_absolute_difference_as_percent_of_the_mean_size": 0.3, "mean_absolute_difference_in_changes_between_members_as_percent_of_their_mean_size": 7.1}, "LDA against r²SCAN+rVV10": {"on_each_member's_sign": {"agree": 3, "disagree": 0}, "on_each_pair's_order": {"agree": 3, "disagree": 0}, "mean_difference": 2.23, "mean_absolute_difference_as_percent_of_the_mean_size": 3.6, "mean_absolute_difference_in_changes_between_members_as_percent_of_their_mean_size": 28.6}}}, {"quantity": "the polarisation that reverses across the cation planes, in μC/cm²", "methods_and_checks": ["DFT, from structures that the learned potential PET-MAD proposed. Each semilocal functional has its own relaxations, and any other method is a single point on those of r²SCAN+rVV10. The nearest checks against measurements follow, for r²SCAN+rVV10. The polarisation by the tetragonal route, against spontaneous ones inferred from Y-doped HfO2 films: 12% off on 3 values (mark 20%). This met our marks. That polarisation, against √3 times the remanent one of (111) HfO2 films with Ce, Y or Zr: 2.1 times as large on 5 values (mark 20%); the changes are 46% off; 2 of 2 go the right way. This missed our marks. A remanent value counts only the part of a film that is polar and switches."], "members": [{"member": "Hf0.5Zr0.5O2", "r²SCAN+rVV10": 56.4, "r²SCAN": 58.1, "PBEsol": 56.9, "LDA": 56.2}, {"member": "HfO2", "r²SCAN+rVV10": 58.5, "r²SCAN": 60.2, "PBEsol": 58.8, "LDA": 58.3}, {"member": "ZrO2", "r²SCAN+rVV10": 55.4, "r²SCAN": 57.4, "PBEsol": 56.1, "LDA": 55.7}], "agreement": {"margin": 0.3, "all methods": {"on_each_member's_sign": {"agree": 3, "disagree": 0}, "on_each_pair's_order": {"agree": 3, "disagree": 0}}, "r²SCAN against r²SCAN+rVV10": {"on_each_member's_sign": {"agree": 3, "disagree": 0}, "on_each_pair's_order": {"agree": 3, "disagree": 0}, "mean_difference": 1.8, "mean_absolute_difference_as_percent_of_the_mean_size": 3.2, "mean_absolute_difference_in_changes_between_members_as_percent_of_their_mean_size": 9.7}, "PBEsol against r²SCAN+rVV10": {"on_each_member's_sign": {"agree": 3, "disagree": 0}, "on_each_pair's_order": {"agree": 3, "disagree": 0}, "mean_difference": 0.5, "mean_absolute_difference_as_percent_of_the_mean_size": 0.9, "mean_absolute_difference_in_changes_between_members_as_percent_of_their_mean_size": 12.9}, "LDA against r²SCAN+rVV10": {"on_each_member's_sign": {"agree": 3, "disagree": 0}, "on_each_pair's_order": {"agree": 3, "disagree": 0}, "mean_difference": -0.0333, "mean_absolute_difference_as_percent_of_the_mean_size": 0.4, "mean_absolute_difference_in_changes_between_members_as_percent_of_their_mean_size": 16.1}}}]}